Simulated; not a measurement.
{"formula": "MgGa2", "space_group": "P6/mmm", "property": "plasma frequency and Fermi velocity", "method": {"name": "r²SCAN", "program": "The DFT code and BoltzTraP2 26.3.1", "known_error": "In our tests on 28 metals, its plasma frequencies missed the measured ones by 13% in the median and were mostly too high, most of all in the magnets Fe and FeSn, at 1.7 and 2.6 times the measured."}, "notes": ["BoltzTraP2 interpolated the bands from 704 irreducible k-points. The sums over the Fermi surface are at 300 K, without spin–orbit coupling. The plasma frequency is Drude's, unscreened. All electrons are taken to have one mean free path λ, which isn't calculated. Correlations that make electrons heavier are left out."], "structure": {"cell": {"a": 4.535, "c": 3.04}, "sites": [["Mg", "1a", 0, 0, 0], ["Ga", "2d", "1/3", "2/3", 0.5]], "relaxed_in": "r²SCAN", "starting_structure": "a guess, made by putting other elements into another crystal's structure, and relaxing or resizing it with learned potentials"}, "values": {"plasma_frequency_eV": 9.71, "rms_fermi_velocity_1e5_m_per_s": 14.8, "resistivity_times_mean_free_path_1e-16_ohm_m2": 7.98, "lowest_plasma_frequency_eV": 9.59, "highest_plasma_frequency_eV": 9.94, "resistivity_times_mean_free_path_along_best_axis_1e-16_ohm_m2": 7.63, "resistivity_times_mean_free_path_along_worst_axis_1e-16_ohm_m2": 8.16}, "ground_state": {"method": "r²SCAN", "program": "dft", "energy_above_hull_meV_per_atom": 62, "magnetic_order": "none"}, "notes_on_the_results": {"notes": ["The plasma frequency is 9.59 eV in the ab plane and 9.94 along c, with a root mean square of 9.71. On their own k-mesh, these sums have 0.30 states per eV and atom at the Fermi level.", "The resistivity times λ is 8.16 × 10⁻¹⁶ Ω m² in the ab plane and 7.63 along c, with a harmonic mean of 7.98.", "The remaining notes are on the crystal's structure and ground state.", "The crystal lies 62 meV per atom above another structure of this formula, a measured one (COD 1523559) in space group P6_3/mmc."]}, "run_times": {"this_property": ["r²SCAN single point with band energies, 5 runs (3 atoms, 1,053 k-points): from 3 s (bands at 112 k-points) to 14 s (bands at 704 k-points) on 4 vCPUs (Intel Xeon), summing to 36 s.", "BoltzTraP2, band interpolation and Boltzmann transport, 3 runs (3 atoms, 4 bands): from 9 s (112 irreducible k-points) to 11 s (704 irreducible k-points) on 4 vCPUs (AMD EPYC), summing to 30 s.", "Together these used 4.4 vCPU-minutes."]}}